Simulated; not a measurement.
{"formula": "LiSr2Ge3", "space_group": "Fddd", "property": "Bader charges", "method": {"name": "r²SCAN, with Bader's analysis of the density", "program": "our DFT code", "known_error": "In our tests on over 100 crystals, our DFT code's and VASP's mean charges of an element differed by 0.01 e in the median, and by about 0.3 e at most, in perchlorates, where our DFT code's match a calculation with all the electrons."}, "notes": ["Sites are numbered by element in the order of the structure's list, and are given only where an element's atoms differ by 0.05 e or more.", "A Bader charge is not an oxidation state: in a salt it's usually smaller, and in an alloy it also counts how the atoms share the space.", "Our own script averages the atoms' charges, and gives any maximum of the density on a bond between two like atoms of a non-metal or metalloid to those atoms.", "Electrons between the atoms, as in an electride, count as an atom's unless the density has a maximum there."], "caution": "The crystal's structure or ground state is in some doubt; see the notes after the results.", "values": {"mean_charges_e": {"Li": 0.83, "Sr": 1.37, "Ge": -1.19}, "charges_of_unlike_sites_e": {"Ge1": -1.15, "Ge2": -1.21}, "mean_basin_volumes_Å3": {"Li": 3.9, "Sr": 21.0, "Ge": 34.6}}, "structure": {"origin_choice": 2, "cell": {"a": 8.66, "b": 15.054, "c": 18.381}, "sites": [["Li", "16f", 0.125, 0.2922, 0.125], ["Sr", "16g", 0.125, 0.125, 0.0011], ["Sr", "16g", 0.125, 0.125, 0.5034], ["Ge", "16f", 0.125, 0.4588, 0.125], ["Ge", "32h", 0.1231, 0.292, 0.8776]], "relaxed_in": "r²SCAN", "starting_structure": "a calculated one from the Materials Project"}, "ground_state": {"method": "r²SCAN", "program": "our DFT code", "energy_above_hull_meV_per_atom": 0, "magnetic_order": "none"}, "notes_on_the_results": {"notes": ["The remaining notes are on the crystal's structure and ground state.", "The ground state's bands, in r²SCAN, touch or overlap only slightly, and that functional can close a real gap."]}, "run_times": {"this_property": ["Our DFT code, r²SCAN single point with Bader charges (24 atoms, 192 k-points): 44 s on 16 vCPUs (Intel Xeon)."]}}